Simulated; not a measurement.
{"formula": "Bi4V2O11", "space_group": "Cm", "property": "point defect", "of": {"defect": "Sn on Bi's site", "site": ["Bi", "4b", 0.0706, 0.3238, 0.4774]}, "method": {"name": "r²SCAN supercell at one k-point, searched from several starting structures in PBEsol, corrected for its size, and set against HSE06's band edges", "program": "VASP 6.6.1, with our DFT code for the band edges and the permittivity, and pydefect 0.10.1 for the correction", "known_error": "Twenty donors' levels were 0.15 eV from measured ones on average, but the seven deeper than 0.1 eV were 0.4 off and the worst 1.4; formation energies were 0.5 eV off for Schottky and Frenkel pairs, nearly all in halides, and a like calculation of neutral oxygen vacancies was 0.8 eV off."}, "notes": ["The band edges are HSE06's, by our DFT code, 3.7 eV apart. Aligned by the mean electrostatic potential, HSE06's valence-band top lies 0.49 eV below r²SCAN's, and its conduction-band bottom 0.40 eV above r²SCAN's, whose gap is 2.80 eV with the supercell's settings. These values leave out spin–orbit coupling, which narrows the ground state's gap by 0.18 eV. Unless it is said below, a deep level stays put while those edges move, so its depth changes by that edge's shift.", "Only the nearest neighbours are listed, so longer bonds may be left out.", "The remaining notes are on the crystal's structure and ground state.", "With spin–orbit coupling a gap in r²SCAN is usually too narrow, so it needn't be nearer the real one than the gap without."], "caution": "Some of these results are doubtful; see the notes after them.", "structure": {"cell": {"a": 5.68, "b": 15.153, "c": 5.63, "beta": 92.21}, "sites": [["Bi", "4b", 0, 0.1612, 0], ["Bi", "4b", 0.0706, 0.3238, 0.4774], ["V", "2a", 0.0725, 0, 0.5125], ["V", "2a", 0.502, 0, 0.9422], ["O", "2a", 0.2795, 0, 0.119], ["O", "2a", 0.3731, 0, 0.6435], ["O", "2a", 0.9185, 0, 0.7546], ["O", "4b", 0.132, 0.3988, -0.0022], ["O", "4b", 0.3007, 0.2471, 0.2246], ["O", "4b", 0.3202, 0.2501, 0.7071], ["O", "4b", 0.4914, 0.4023, 0.3817]], "relaxed_in": "r²SCAN", "starting_structure": "a calculated one from the Alexandria database"}, "values": {"stable_charges": null, "transition_levels": null, "formation_energy_with_fermi_level_at_valence_band_top_eV": null, "formation_energy_with_fermi_level_in_mid_gap_eV": null}, "ground_state": {"method": "r²SCAN", "program": "our DFT code", "energy_above_hull_meV_per_atom": 17, "magnetic_order": "none"}, "notes_on_the_results": {"notes": ["Charges from +3 to −1 were calculated, in a supercell of 68 atoms whose images lie 9.9 Å apart. There, at one mean-value k-point, away from Γ, VASP relaxed 16 defect structures with PBEsol, and then, with r²SCAN, the best at each charge that the defect held. A relaxation stops, often at its first step in the second functional, once it is predicted to gain under 4 meV more in the first or 8 meV in the second, and that gain is counted. One that runs out of steps may have up to 50 meV left. The size correction (after Kumagai and Oba) uses a static permittivity of 29 to 44 by axis. Of two sites it is on the one that is lowest at a charge of −1, by 0.15 eV in PBEsol. Its other charges were started only there, and on another site its levels may differ.", "The defect's levels aren't settled, since at a charge of +3, +2 and +1 the whole cell rearranged. Started from the same rearrangement, the perfect supercell falls by 0.32 eV in PBEsol, so at the search's rough settings the crystal itself isn't stable.", "The study goes on without counting those runs of the defect, so none of the numbers below is settled. That leaves no calculated state at a charge of +3 and +2, though one there may be stable. It may lie far lower, so any formation energy below may be far too high, and any charge beyond those that were calculated is a guess. As the Fermi level rises through the gap, the defect's charge goes from 0 to −1. (0/−1) lies 1.93 eV above the valence-band top and 1.77 eV below the conduction-band bottom.", "At a charge of −1, it has 4 O at 2.21 to 2.42 Å, where Bi had 4 O at 2.19 to 2.32 Å. At a charge of 0, with one unpaired electron and 47% of the atoms' spin on one Sn, it has 4 O at 2.07 to 2.17 Å, where Bi had 4 O at 2.19 to 2.32 Å, and lies 0.3 Å off the site.", "Formation energy, not settled: 2.31 eV with the Fermi level in mid-gap (2.31 eV at the valence-band top and 0.54 eV at the conduction-band bottom), under the conditions of growth that favour the defect most, with chemical potentials, counted from the elements at 0 K, of −2.34 eV for Sn and −0.70 eV for Bi, in equilibrium with solid BiVO₄ from the Materials Project, solid Bi₂₄V₂O₄₁ from the Materials Project, solid Bi₂Sn₂O₇ from OQMD and solid Bi₆V₃O₁₆ from the Materials Project. A known phase that wasn't calculated might rule that growth out. These energies put the crystal 7 meV per atom above its competing phases of other formulas, which is within the functional's error, so it is taken as level with them, which narrows the chemical potentials' range or fixes them.", "At a charge of −1 the defect can capture a hole from the valence-band top, which frees 1.93 eV. Its luminescence isn't settled, since its levels aren't, so these numbers are only for information. The atoms then move, by 5.8 amu^½ Å in mass-weighted distance, and give 1.06 eV to phonons, so the emission peaks at 0.86 eV. Of that relaxation, 0.29 eV is the correction for the cell's size, mostly for the ions' polarisation beyond it. The motion and its forces are only those within the cell. By the forces that set off that motion, the phonons' mean energy is 40 meV, and so the Huang–Rhys factor is 27. That makes the band 0.49 eV wide at half its height in the cold, and 0.60 eV at 300 K. The two states' parabolas cross 0.18 eV up, which is the classical barrier to capture without light. Any error in HSE06's gap passes into these energies.", "At a charge of +3, +2 and +1 at least one starting structure didn't settle, or rearranged the whole cell, and is left out.", "These further numbers aren't settled. States at a charge of +3, +2 and +1 aren't counted, since the whole cell rearranged. If they are counted, then by r²SCAN's own states, at +3, +2, +1, 0 and −1, (+3/+1) lies 0.83 eV above the valence-band top, (+1/−1) lies 1.53 eV below the conduction-band bottom and the uncounted state at a charge of +2 misses being stable by 2.34 eV. A rearranged cell's energy may include the 0.32 eV that the perfect supercell gains too. The formation energy in mid-gap is then 1.75 eV, under the conditions of growth that favour the defect most.", "The remaining notes are on the crystal's structure and ground state.", "The crystal's relaxation moved far from the starting structure.", "Such an estimate is often off by about 10 meV per atom. The estimate rests on a structure that a learned potential relaxed, and DFT didn't.", "Another structure of this formula, one from the Materials Project in space group P2_1/c, lies 11 meV per atom below the crystal.", "Without spin–orbit coupling, a wide gap in r²SCAN of an oxide of Bi is typically within about 10% of the measured edge of absorption."]}, "run_times": {"this_property": ["Our DFT code, r²SCAN single point (17 atoms, 36 k-points): 12 s on 4 vCPUs (AMD EPYC).", "Our DFT code, HSE06 single point with band energies (17 atoms, 36 k-points, bands at 4 k-points): 94 s on 16 vCPUs (AMD EPYC).", "Our DFT code, r²SCAN single point with band energies (17 atoms, 90 k-points, bands at 4 k-points): 34 s on 4 vCPUs (AMD EPYC).", "Our DFT code, r²SCAN DFPT Γ-point phonons, permittivity and Born charges with their ground state (17 atoms, 75 k-points, further k-points of its own for the field's response): 86 s on 16 vCPUs (AMD EPYC).", "pydefect, finite-size charge corrections, 20 runs: 1 to 3 s each on 4 vCPUs (AMD EPYC), summing to 43 s.", "Its runs, timed or not, include those on the perfect crystal, and any on an element, but not those behind its hull of competing phases."]}}